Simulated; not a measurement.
{"formula": "AuTeI", "space_group": "P2_1/c", "property": "the gap and the moments in a hybrid functional", "method": {"name": "a hybrid functional, starting from the crystal as relaxed in r²SCAN+rVV10", "program": "dft", "settings": {"hybrid": "PBE0"}, "run_in": "PBE0", "as_run": ["The DFT code calculated the crystal as relaxed in r²SCAN+rVV10, with no atom moved, in PBE0, which has 25% exact exchange at every range, with the rest of exchange and correlation from PBE."], "in_general": "Bands and any moments are made self-consistent in the hybrid from the ground state's magnetic order, with atoms held and without spin–orbit coupling. The less a crystal screens, the more exact exchange it needs. In our tests against 125 nonmagnetic solids' measured gaps, HSE06 was mostly nearer where PBE0 gave under 5 eV, which averaged 0.5 too wide. PBE0 was nearer above. Beyond 6.5 eV both fell short. The DFT code gives the levels and the moments, and our own scripts find the band edges among them.", "caveats": ["Spin–orbit coupling, which is left out, may narrow this gap. In our tests on 207 iodides, pooled over methods from PBE and r²SCAN to hybrids and G₀W₀, it took 0.2 eV off the gap in the median, and up to 0.5."]}, "notes": ["The DFT code calculated the crystal as relaxed in r²SCAN+rVV10, with no atom moved, in PBE0, which has 25% exact exchange at every range, with the rest of exchange and correlation from PBE."], "values": {"band_gap_by_PBE0_in_eV": 2.0}, "structure": {"cell": {"a": 7.282, "b": 7.672, "c": 7.309, "beta": 105.5}, "sites": [["Au", "4e", 0.0312, 0.1372, 0.2663], ["Te", "4e", 0.1764, 0.634, 0.9862], ["I", "4e", 0.3214, 0.0899, 0.1063]], "relaxed_in": "r²SCAN+rVV10", "starting_structure": "a measured one from the Crystallography Open Database"}, "notes_on_the_results": {"notes": ["Band gap (PBE0): 2.00 eV, indirect, from Γ to a point near k = (0, 0.4, 0). The least direct gap is 2.05 eV, at a point near k = (0, 0.4, 0). Spin–orbit coupling, which is left out, may narrow this gap. In our tests on 207 iodides, pooled over methods from PBE and r²SCAN to hybrids and G₀W₀, it took 0.2 eV off the gap in the median, and up to 0.5. r²SCAN+rVV10's own gap is 1.05 eV, from a point near k = (0.17, 0, 0.17) to a point near k = (0, 0.4, 0), and its least direct gap is 1.12 eV. Here k is in the reciprocal axes of the conventional cell."]}, "run_times": {"this_calculation": ["PBE0 single point with band energies (12 atoms, 40 k-points, bands at 10 k-points): 36 s on 32 vCPUs (AMD EPYC)."]}}